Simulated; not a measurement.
{"formula": "MgZn7Se8", "space_group": "F-43m", "property": "lattice thermal conductivity", "of": {"temperature_K": 300}, "method": {"name": "the phonons' Boltzmann equation with three-phonon, four-phonon and isotope scattering, and wave-like tunnelling between branches, on forces from r²SCAN", "program": "The DFT code, phono3py 4.13 and FourPhonon 1.3, with our own scripts for the force constants", "known_error": "In our test of r²SCAN near 300 K on 44 crystals that are bonded in three dimensions, it lay typically 13% above single crystals' measured values and 50% above polycrystals', and one in ten was off by a factor of 2."}, "notes": ["The conductivity is the ordered model's. Scattering by disorder is left out, so the disordered alloy's may be several times lower, above all where it mixes unlike masses.", "The conductivity is a mean over directions, for the perfect lattice as it is at 0 K, whether or not that survives to this temperature.", "The force constants were fitted to the forces in 54 randomly displaced supercells, with Born charges found by perturbation theory with r²SCAN.", "The strongest bonds set the cubic forces' share, which says little of a loosely held atom.", "The carriers' medians are weighted by the heat that each mode carries, and that of the free path needn't be the product of the other two. These medians follow whichever modes still carry the heat, so more scattering can raise them.", "Branches are counted from the lowest at each wavevector.", "The phonons' mesh has 343 wavevectors, and a listed mode's share of the heat is that of all its equivalent wavevectors together. The modes nearest Γ also stand for the longer waves that the mesh misses, so their shares, and those of the lowest frequencies, depend on the mesh. The four-phonon rates are sampled at random, so the lifetime and share of a mode that is scattered mostly that way can be far off.", "Tunnelling between branches is in the conductivity, and is left out of the shares of the heat and of the medians. Tunnelling isn't calculated again for any figure in grains, with one isotope or without four-phonon scattering.", "The grains' walls are taken to scatter every phonon.", "This cell is nearly made up of copies of a smaller one, whose branches it folds together, so tunnelling's share isn't settled. In our test, on structures that a learned potential relaxed and with its forces, practically pure MgO, Si and AlN in cells of 16 to 64 atoms got 11 to 25% less conductivity than in their own cells, and up to 22% of it counted as tunnelling, against under 1%.", "Wavevectors q are in the reciprocal axes of the conventional cell.", "The remaining notes are on the crystal's structure and ground state.", "The gap in r²SCAN is typically 20 to 30% too narrow, by our tests."], "values": {"conductivity_W_per_m_K": 13, "isotopically_pure_conductivity_W_per_m_K": 13, "conductivity_in_100_nm_grains_W_per_m_K": 6.1, "lattice_thermal_diffusivity_mm2_per_s": 7.6, "isochoric_heat_capacity_MJ_per_m3_K": 1.69, "heat_carriers": {"median_free_path_nm": 130, "median_speed_km_per_s": 2.0, "median_lifetime_ps": 52, "percent_of_heat_capacity_that_carries_half_the_heat": 1.2}, "frequency_below_which_heat_is_carried_cm-1": {"50%": 42, "90%": 88}, "percent_of_heat_by_frequency_cm-1": {"0 to 20": 9, "20 to 40": 38, "40 to 60": 23, "60 to 80": 14, "80 to 100": 9, "100 to 120": 1, "120 to 140": 1, "over 140": 4}, "percent_of_heat_by_branch": {"1": 28, "2": 21, "3": 20, "4": 3, "5": 1, "6": 3, "7 to 48": 25}, "modes_that_carry_the_most_heat": [{"branch": 3, "at": "q = (2/7, 0, 0)", "equivalent_wavevectors": 6, "frequency_cm-1": 35, "speed_km_per_s": 4.1, "lifetime_ps": 150, "percent_of_heat": 6.8}, {"branch": 3, "at": "q = (1/7, 1/7, 1/7)", "equivalent_wavevectors": 8, "frequency_cm-1": 35, "speed_km_per_s": 4.7, "lifetime_ps": 75, "percent_of_heat": 6.3}, {"branch": 2, "at": "q = (1/7, 1/7, 1/7)", "equivalent_wavevectors": 8, "frequency_cm-1": 15, "speed_km_per_s": 2.0, "lifetime_ps": 300, "percent_of_heat": 4.7}, {"branch": 1, "at": "q = (1/7, 1/7, 1/7)", "equivalent_wavevectors": 8, "frequency_cm-1": 15, "speed_km_per_s": 2.0, "lifetime_ps": 300, "percent_of_heat": 4.7}, {"branch": 1, "at": "q = (3/7, 1/7, 1/7)", "equivalent_wavevectors": 24, "frequency_cm-1": 32, "speed_km_per_s": 2.4, "lifetime_ps": 84, "percent_of_heat": 3.9}, {"branch": 2, "at": "q = (3/7, 1/7, 1/7)", "equivalent_wavevectors": 24, "frequency_cm-1": 33, "speed_km_per_s": 2.2, "lifetime_ps": 91, "percent_of_heat": 3.5}, {"branch": 3, "at": "q = (2/7, 2/7, 0)", "equivalent_wavevectors": 12, "frequency_cm-1": 52, "speed_km_per_s": 3.9, "lifetime_ps": 50, "percent_of_heat": 3.4}, {"branch": 1, "at": "q = (2/7, 0, 0)", "equivalent_wavevectors": 6, "frequency_cm-1": 22, "speed_km_per_s": 2.5, "lifetime_ps": 180, "percent_of_heat": 3.1}], "heat_capacity_weighted_anharmonic_linewidth_percent_of_frequency": 0.9, "cubic_forces_at_classical_thermal_displacements_percent_of_harmonic": 21, "four_phonon_percent_of_heat_carrying_phonons_scattering": 15, "tunnelling_percent_of_conductivity": null}, "structure": {"cell": {"a": 11.402}, "sites": [["Mg", "4a", 0, 0, 0], ["Zn", "4b", 0.5, 0.5, 0.5], ["Zn", "24g", 0, 0.25, 0.25], ["Se", "16e", 0.128, 0.128, 0.128], ["Se", "16e", 0.6251, 0.6251, 0.6251]], "relaxed_in": "r²SCAN", "starting_structure": "an ordered model of a disordered alloy, made by putting other elements into a structure from the Materials Project or the Crystallography Open Database and relaxing it with the learned potential PET-OMat"}, "ground_state": {"method": "r²SCAN", "program": "dft", "energy_above_hull_meV_per_atom": 9, "magnetic_order": "none"}, "notes_on_the_results": {"notes": ["The conductivity would be 20% higher without four-phonon scattering, and 1% lower in the relaxation-time approximation.", "Our own correction for the longest sound waves, which phono3py's mesh samples poorly, gives 14% of the conductivity.", "A separate calculation of its harmonic spectrum, by frozen waves, found no imaginary mode at its own wavevectors."]}, "run_times": {"this_property": ["Drawing of randomly displaced supercells: 1 s on 4 vCPUs (AMD EPYC).", "r²SCAN single point, 6 runs (48 atoms, 4 k-points): 22 to 27 s each on 4 vCPUs, summing to 2.5 min.", "r²SCAN single point, 52 runs: from 12 s (64 atoms, 4 k-points) to 57 s (80 atoms, 12 k-points) on 16 vCPUs (AMD EPYC), summing to 20 min.", "r²SCAN DFPT permittivity and Born charges with their ground state (16 atoms, 4×4×4 k-mesh, 4×4×4 k-mesh for the density and further k-points of its own for the field's response): 29 s on 16 vCPUs (AMD EPYC).", "phono3py and FourPhonon, phonon Boltzmann transport with three-phonon scattering and randomly sampled four-phonon processes, after a fit of force constants to given forces (16 atoms, 343 three-phonon q-points): 58 s on 16 vCPUs (Intel Xeon).", "Together these used 5.9 vCPU-hours."]}}